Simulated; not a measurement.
{"formula": "TaSn2", "space_group": "I4/mcm", "property": "optical response and colour of a metal", "method": {"name": "r²SCAN", "program": "dft", "known_error": "In our tests on 21 metals, its reflectance near 633 nm missed the measured one by 4 percentage points in the median, but by 19 to 28 in copper, TiN and AuAl₂, and in an earlier test by 38 in VN."}, "notes": ["The spectrum is that of independent particles, without local fields or spin–orbit coupling. The free electrons' damping isn't calculated, but taken as 0.1 eV. The transitions between bands are smeared by 0.1 eV, and their lifetimes, which would smooth peaks and dips, are left out.", "A reflectance is a flat surface's at normal incidence, and the colour is that of its mirror reflection in daylight. They and ε are means over polarisations. The film is free-standing and has that mean ε, and the sunlight is AM1.5G. The sphere is far smaller than the wavelength, and a value for a range is a mean over photon energy. The dip is the lowest clear local minimum from 390 to 750 nm, and its place is only rough.", "The lowest plasmon is taken as the first energy at which ε₁ rises through zero with an ε₂ under 2, or under 5 if that zero is sharp. The strongest peak of energy loss can lie far higher. Over 8 eV ε₁ often grazes zero, so the plasmon can be many eV wide, and another zero could have counted. Its energy hasn't been tested against measurement.", "The remaining notes are on the crystal's structure and ground state.", "r²SCAN puts grey tin, the reference for Sn, about 0.1 eV per atom too far below white tin, the metal (against the real difference in Mehl et al., arXiv:2010.07168). So a metal's formation energy can be about 0.1 eV too high for each Sn atom, as our fit to measured intermetallics also finds, with a wide scatter. That changes its energy above the hull only where elemental Sn is a competing phase."], "structure": {"cell": {"a": 6.942, "c": 5.551}, "sites": [["Ta", "4a", 0, 0, 0.25], ["Sn", "8h", 0.159, 0.659, 0]], "relaxed_in": "r²SCAN", "starting_structure": "a calculated one from the Alexandria database"}, "values": {"unscreened_plasma_energy_of_free_electrons_eV": 5.21, "least_unscreened_plasma_energy_over_polarisations_eV": 4.97, "polarisation_of_plasmon_and_onset": "along c", "lowest_plasmon_eV": 16.74, "interband_onset_eV": null, "reflectance_percent": {"450 nm": 49, "550 nm": 48, "633 nm": 50, "650 nm": 51}, "permittivity_at_633_nm": {"ε1": 2.4, "ε2": 19}, "dip_in_reflectance": {"wavelength_nm": 550, "reflectance_percent": 48}, "interband_ε2": {"0.5 eV": 37, "0.75 eV": 31, "1 eV": 28, "1.25 eV": 25, "1.5 eV": 21, "2 eV": 18, "3 eV": 20, "5 eV": 13}, "colour_CIELAB": {"L*": 75, "a*": 2, "b*": -1, "C*": 2}, "sunlight_absorbed_by_an_opaque_piece_percent": 43, "daylight_through_a_10_nm_film_percent": 24, "width_of_hyperbolic_range_eV": 0.0, "absorption_of_a_small_sphere_in_water_um2_per_um3": {"400 to 700 nm": 12, "700 to 1350 nm": 6.1}, "mean_interband_ε2_from_800_to_2500_nm": 28}, "ground_state": {"method": "r²SCAN", "program": "dft", "energy_above_hull_meV_per_atom": 81, "magnetic_order": "none"}, "notes_on_the_results": {"notes": ["The free electrons' plasma energy is 5.21 eV (5.0 across c and 5.6 along c). The plasmon is given for light polarised along c, where the crystal conducts best. That polarisation's ε₁ first rises through zero at 1.72 eV, but with an ε₂ of 27 that is too damped to count as a plasmon. The lowest zero that is sharp, or has little loss, is the plasmon at 16.74 eV.", "For light polarised along c, the ε₂ of the transitions between bands is already over 1 at 0.3 eV, the lowest energy that is looked at, so no onset is given. A clear window, in which it stays under 1 just above the plasmon, is looked for only where the plasmon lies under 5 eV.", "At 633 nm, by axis, ε is 4.5 + 16i across c and −1.7 + 24i along c. Depending on the polarisation, it reflects 47% across c and 58% along c, a contrast of 11 points.", "The absorption of a small sphere of it in water has no strong, clear peak between 0.5 and 5 eV, but rises to 40 μm² per μm³ by 5 eV. The sphere's plasmon needs ε₁ near −3.5 and a small ε₂.", "From 2.62 eV to 3.46 eV, ε₁ is negative for one polarisation and positive for another, and that is the widest of several such stretches. But to count as hyperbolic it has to be larger in size than ε₂ in both, and no such range is 0.05 eV wide. Within that stretch it comes nearest at 3.15 eV, where ε is 3.1 + 21i across c and −2.7 + 20i along c.", "The remaining notes are on the crystal's structure and ground state.", "Another structure of this formula, a measured one (COD 1527604) in space group Fddd, lies 34 meV per atom below the crystal."]}, "run_times": {"this_property": ["r²SCAN single point with independent-particle optics (6 atoms, 8×8×8 k-mesh, 91 bands, k·p interpolation between the k-points): 66 s on 4 vCPUs (AMD EPYC)."]}}